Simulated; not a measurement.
{"material": "amorphous SiO₂/largely crystalline HfO₂ with an oxide layer of 50% B and 50% Ce", "family": "dipole layers between amorphous silica and largely crystalline hafnia", "design": {"dopant": "B", "codopant": "Ce", "share": 50}, "added_cations_1e14_per_cm2": {"B": 3.63, "Ce": 3.63}, "method": "Learned potentials made this structure. NEP89 quenched the two films, and PET-MAD relaxed them, and then, with every mass set to 25 u, melted the middle of the stack at 5000 K, held it at 3200 K for 4.5 ps, cooled it to 1400 K in 9 ps and then to 100 K, and relaxed it. r²SCAN at 500 eV (PAW, Γ point, dipole correction) then relaxed it for up to 12 steps, towards 0.12 eV/Å. Atoms tagged 0 stayed where the potentials put them, and those tagged 2 moved as one body. The undoped stacks' and crystalline oxides' values were calculated beforehand in the DFT code, with the same PAW files. A threshold shift is the vacuum step of a blank, which is the same stack with a layer of HfO₂, less this stack's.", "check_against_measurements": "This method missed its check: for six elements, differences between mean shifts were 0.32 V off, where 0.25 was allowed and predicting no change gives 0.44. That supports a large change's direction, and not its size. The other quantities are unchecked. No measured shift was compared for B. No measured shift was compared for Ce.", "limits": "There is no silicon channel, gate metal or fixed charge, and the layer was put at the interface by hand. The potentials have no explicit long-range electrostatics. PET-MAD's energies favour large dipoles more than r²SCAN's do, so it probably exaggerates differences between layers. The slab's free faces can set its gap. The melt's height is fixed by an assumed volume for each oxide, which the added thickness mostly repeats.", "note": "This is one small glass. Its step scatters from glass to glass by 0.6 to 1.2 V, depending on the layer, so only the mean of many is a prediction. A state's shares are as the DFT code divides it among the atoms, and another division would give other shares.", "zero_of_the_shifts": "The blank only adds HfO₂ to HfO₂, which should shift nothing, yet its vacuum step lies 0.26 ± 0.05 V from that of the stack with no layer, for an unknown cause. So the zero of these shifts is unsure by about that much, and those from the blank were mostly more negative than the measured ones.", "threshold_shift_of_all_cells_V": {"mean": -0.518, "standard_error": 0.064, "cells": 124, "mean_from_the_stack_with_no_layer": -0.257}, "r2SCAN": {"vacuum_step_hafnia_less_silica_eV": -1.745, "slab_gap_eV": 1.934, "highest_filled_state_shares": {"O": 0.95, "Si": 0.0, "Hf": 0.04, "Ce": 0.01, "B": 0.0}, "lowest_empty_state_shares": {"O": 0.04, "Si": 0.0, "Hf": 0.0, "Ce": 0.96, "B": 0.0}, "threshold_shift_V": 1.198, "largest_force_left_eV_per_angstrom": 0.117, "dopants": {"B": {"effective_coordination_number": 2.97, "oxygen_bond_angstrom": 1.372, "share_of_its_oxygens_on_Si": 0.27, "share_of_its_oxygens_on_Hf": 0.45}, "Ce": {"effective_coordination_number": 5.24, "oxygen_bond_angstrom": 2.23, "share_of_its_oxygens_on_Si": 0.4, "share_of_its_oxygens_on_Hf": 0.6}}, "Si_O_Si_bridges": 40, "oxygens_on_one_Si": 16, "O_O_bonds": 0}, "structure_from_the_learned_potentials": {"cell_angstrom": [10.5, 10.5, 29.0], "elements": "O O Si Si O O O O O Si O O O Si Si Si O O Si O Si O O Si O Si O Si O O O O O O O Si Si O Si O Si Si Si O O O Si Si O Si O O O O Si O O Si O O O O O O Si O O O O O Si O Hf O O O O Hf Hf Hf O O O O O Hf O Hf O Hf O O O O Hf Hf O O Hf O O O Hf Hf Hf O O O O Hf O O Hf O O Hf Hf O O O O O O O O Hf O Hf O O O O Hf O O O Hf Hf O Hf O O Hf O Ce B O B B O O O O O O O O O O Ce Ce O O O Ce B", "tags": "0101110001010011111010110011101101100000001000010100000110111011010100112212122211112121211122221212111212221122211211221221111211121221222112121111111111111111111111", "positions_angstrom": [[4.548, 9.423, 6.245], [9.846, 3.457, 9.332], [1.286, 8.733, 8.854], [0.405, 2.286, 9.797], [4.853, 1.758, 12.722], [3.566, 0.845, 10.618], [8.358, 1.677, 8.415], [8.595, 7.397, 7.708], [8.01, 4.345, 7.52], [4.213, 6.238, 10.252], [7.079, 8.586, 5.755], [10.203, 1.073, 10.626], [4.397, 6.359, 8.632], [4.321, 5.8, 7.135], [4.252, 8.126, 12.692], [3.756, 0.652, 12.231], [9.221, 9.001, 9.971], [3.877, 0.846, 17.202], [10.427, 4.543, 13.535], [0.946, 1.65, 8.397], [9.347, 7.514, 9.183], [2.76, 8.645, 8.166], [5.944, 1.206, 9.638], [4.847, 3.297, 12.171], [8.089, 6.135, 5.529], [7.242, 4.876, 6.176], [8.018, 9.359, 14.166], [4.447, 1.852, 9.705], [4.384, 9.716, 12.579], [6.336, 0.711, 5.273], [3.89, 7.548, 11.221], [2.864, 5.34, 10.452], [6.229, 2.314, 7.312], [8.536, 9.245, 18.761], [0.995, 4.922, 12.386], [0.662, 1.818, 6.786], [0.393, 9.435, 6.179], [3.767, 2.085, 8.247], [6.037, 2.273, 5.715], [2.039, 2.406, 6.21], [8.977, 3.139, 7.984], [6.831, 1.205, 8.313], [10.268, 9.954, 10.828], [0.237, 0.528, 5.88], [6.647, 10.227, 7.692], [4.456, 2.57, 5.574], [3.451, 2.866, 6.829], [9.351, 8.707, 13.469], [1.895, 8.942, 5.737], [2.19, 4.304, 11.482], [9.952, 2.892, 6.701], [6.951, 3.549, 5.203], [3.434, 4.455, 7.112], [9.718, 8.455, 5.586], [8.378, 7.651, 6.121], [4.73, 3.224, 10.527], [1.561, 3.029, 10.669], [3.227, 8.516, 6.592], [10.099, 9.707, 12.42], [8.893, 4.568, 12.974], [10.333, 8.308, 14.693], [3.613, 6.975, 6.265], [1.476, 1.715, 18.127], [5.652, 5.762, 10.807], [6.135, 9.835, 6.194], [8.604, 6.413, 10.089], [0.512, 7.299, 9.03], [3.958, 6.902, 19.855], [0.296, 9.447, 7.792], [5.799, 5.492, 6.569], [7.698, 0.145, 18.896], [1.253, 9.507, 10.272], [1.498, 0.079, 22.267], [5.332, 8.833, 21.788], [6.482, 7.255, 20.195], [0.129, 0.083, 23.74], [0.746, 8.561, 17.796], [9.335, 1.829, 23.368], [1.497, 7.079, 22.266], [9.335, 8.828, 23.37], [5.988, 8.698, 18.068], [7.797, 4.664, 15.895], [3.297, 8.828, 18.306], [7.815, 1.055, 13.346], [5.378, 7.082, 23.746], [0.224, 6.983, 16.072], [8.189, 0.079, 23.796], [5.075, 5.084, 19.59], [2.609, 1.829, 21.984], [0.013, 5.29, 19.601], [4.114, 0.153, 19.958], [5.38, 3.015, 17.776], [0.13, 7.082, 23.741], [8.189, 3.58, 23.794], [4.082, 8.828, 23.371], [6.746, 7.079, 22.272], [6.578, 0.715, 17.857], [0.082, 5.335, 21.783], [2.541, 6.969, 18.324], [7.857, 1.83, 21.984], [9.21, 6.888, 19.5], [8.816, 1.302, 19.022], [5.301, 9.952, 16.483], [1.497, 3.579, 22.267], [4.823, 8.775, 19.756], [8.189, 7.078, 23.797], [5.378, 0.081, 23.745], [7.858, 5.33, 21.983], [7.175, 6.506, 14.626], [5.179, 1.769, 19.635], [7.86, 8.829, 21.984], [5.378, 3.581, 23.746], [4.081, 5.329, 23.372], [3.23, 7.738, 13.91], [3.367, 9.354, 15.725], [4.082, 1.828, 23.373], [7.474, 7.285, 18.473], [0.109, 5.484, 14.836], [0.083, 8.834, 21.784], [5.331, 5.334, 21.789], [1.269, 7.117, 20.066], [0.129, 3.581, 23.739], [2.937, 3.58, 23.794], [3.697, 5.327, 17.957], [1.194, 3.664, 20.163], [0.147, 1.986, 19.59], [6.513, 3.471, 20.122], [6.747, 0.078, 22.273], [6.716, 0.084, 20.2], [10.475, 2.96, 13.998], [9.464, 3.757, 18.929], [2.937, 0.079, 23.795], [1.489, 1.754, 14.516], [0.082, 1.834, 21.782], [2.611, 8.83, 21.98], [0.786, 10.495, 19.986], [9.334, 5.329, 23.369], [6.746, 3.58, 22.272], [5.331, 1.835, 21.788], [2.12, 10.348, 17.381], [6.161, 3.98, 12.816], [2.936, 7.079, 23.794], [10.397, 8.688, 19.616], [2.61, 5.33, 21.982], [3.166, 3.219, 17.484], [6.213, 7.497, 14.491], [5.728, 8.187, 15.504], [7.84, 5.996, 15.725], [7.369, 0.063, 14.174], [6.328, 0.306, 15.04], [8.835, 7.426, 12.645], [2.313, 7.253, 16.064], [0.86, 5.778, 17.818], [5.733, 7.527, 13.159], [1.081, 0.372, 15.789], [8.178, 2.204, 16.095], [2.369, 0.901, 12.998], [8.576, 6.818, 16.601], [6.602, 5.495, 18.269], [7.548, 3.295, 17.78], [7.484, 6.022, 11.863], [3.905, 3.344, 19.755], [3.361, 3.893, 12.556], [2.616, 3.004, 15.495], [7.77, 2.945, 14.217], [3.006, 8.128, 15.214]]}, "structure_after_r2SCAN": {"cell_angstrom": [10.5, 10.5, 29.0], "elements": "O O Si Si O O O O O Si O O O Si Si Si O O Si O Si O O Si O Si O Si O O O O O O O Si Si O Si O Si Si Si O O O Si Si O Si O O O O Si O O Si O O O O O O Si O O O O O Si O Hf O O O O Hf Hf Hf O O O O O Hf O Hf O Hf O O O O Hf Hf O O Hf O O O Hf Hf Hf O O O O Hf O O Hf O O Hf Hf O O O O O O O O Hf O Hf O O O O Hf O O O Hf Hf O Hf O O Hf O Ce B O B B O O O O O O O O O O Ce Ce O O O Ce B", "tags": "0101110001010011111010110011101101100000001000010100000110111011010100112212122211112121211122221212111212221122211211221221111211121221222112121111111111111111111111", "positions_angstrom": [[4.548, 9.423, 6.245], [9.842, 3.442, 9.341], [1.286, 8.733, 8.854], [0.377, 2.246, 9.791], [4.534, 1.704, 12.738], [3.546, 0.717, 10.511], [8.358, 1.677, 8.415], [8.595, 7.397, 7.708], [8.01, 4.345, 7.52], [4.095, 6.168, 10.199], [7.079, 8.586, 5.755], [10.135, 1.045, 10.607], [4.397, 6.359, 8.632], [4.321, 5.8, 7.135], [4.135, 8.048, 12.533], [3.614, 0.512, 12.124], [9.194, 8.966, 9.964], [3.7, 0.555, 17.182], [10.284, 4.318, 13.304], [0.946, 1.65, 8.397], [9.348, 7.488, 9.173], [2.76, 8.645, 8.166], [5.954, 1.23, 9.644], [4.668, 3.228, 12.177], [8.089, 6.135, 5.529], [7.242, 4.876, 6.176], [7.983, 9.292, 14.233], [4.424, 1.792, 9.686], [4.346, 9.628, 12.477], [6.336, 0.711, 5.273], [3.759, 7.525, 11.057], [2.735, 5.28, 10.329], [6.229, 2.314, 7.312], [8.379, 8.903, 18.41], [0.848, 4.846, 12.222], [0.662, 1.818, 6.786], [0.393, 9.435, 6.179], [3.767, 2.085, 8.247], [6.037, 2.273, 5.715], [2.039, 2.406, 6.21], [8.977, 3.139, 7.984], [6.831, 1.205, 8.313], [10.221, 9.928, 10.818], [0.237, 0.528, 5.88], [6.647, 10.227, 7.692], [4.456, 2.57, 5.574], [3.451, 2.866, 6.829], [9.215, 8.636, 13.379], [1.895, 8.942, 5.737], [2.112, 4.263, 11.406], [9.952, 2.892, 6.701], [6.951, 3.549, 5.203], [3.434, 4.455, 7.112], [9.718, 8.455, 5.586], [8.378, 7.651, 6.121], [4.592, 3.146, 10.546], [1.563, 2.909, 10.676], [3.227, 8.516, 6.592], [10.001, 9.726, 12.428], [8.77, 4.436, 12.718], [10.242, 8.041, 14.472], [3.613, 6.975, 6.265], [1.284, 1.496, 17.784], [5.478, 5.634, 10.815], [6.135, 9.835, 6.194], [8.596, 6.348, 10.024], [0.512, 7.299, 9.03], [3.8, 6.483, 19.517], [0.296, 9.447, 7.792], [5.799, 5.492, 6.569], [7.533, -0.203, 18.556], [1.215, 9.494, 10.284], [1.355, -0.312, 21.903], [5.19, 8.442, 21.424], [6.324, 6.873, 19.851], [-0.014, -0.308, 23.376], [0.564, 8.174, 17.482], [9.192, 1.438, 23.003], [1.354, 6.688, 21.902], [9.192, 8.436, 23.006], [5.833, 8.391, 17.807], [7.648, 4.346, 15.557], [3.121, 8.468, 18.019], [7.4, 0.769, 13.058], [5.235, 6.691, 23.382], [0.068, 6.701, 15.832], [8.046, -0.312, 23.432], [4.92, 4.668, 19.196], [2.467, 1.438, 21.619], [-0.145, 4.925, 19.256], [3.929, -0.268, 19.732], [5.233, 2.739, 17.326], [-0.013, 6.691, 23.376], [8.046, 3.188, 23.43], [3.939, 8.437, 23.007], [6.603, 6.688, 21.908], [6.391, 0.411, 17.555], [-0.061, 4.944, 21.419], [2.406, 6.592, 17.985], [7.715, 1.438, 21.62], [9.035, 6.524, 19.162], [8.635, 0.961, 18.68], [5.058, 9.619, 16.275], [1.354, 3.188, 21.902], [4.637, 8.366, 19.452], [8.046, 6.687, 23.433], [5.235, -0.31, 23.381], [7.715, 4.939, 21.619], [7.003, 6.251, 14.372], [4.954, 1.319, 19.234], [7.717, 8.437, 21.62], [5.235, 3.19, 23.382], [3.939, 4.938, 23.008], [3.057, 7.608, 13.668], [3.13, 9.146, 15.528], [3.94, 1.437, 23.009], [7.301, 6.942, 18.142], [-0.054, 5.152, 14.667], [-0.06, 8.442, 21.42], [5.189, 4.943, 21.425], [1.106, 6.739, 19.724], [-0.014, 3.189, 23.374], [2.794, 3.189, 23.43], [3.554, 4.963, 17.576], [1.024, 3.311, 19.821], [-0.037, 1.666, 19.231], [6.326, 3.06, 19.724], [6.604, -0.313, 21.909], [6.558, -0.294, 19.852], [10.287, 2.702, 13.655], [9.302, 3.402, 18.574], [2.794, -0.312, 23.431], [1.117, 1.286, 14.244], [-0.061, 1.443, 21.417], [2.468, 8.438, 21.616], [0.673, 10.116, 19.462], [9.191, 4.938, 23.004], [6.603, 3.188, 21.908], [5.188, 1.443, 21.424], [1.858, 10.044, 17.259], [6.032, 3.822, 12.787], [2.794, 6.688, 23.429], [10.21, 8.294, 19.278], [2.467, 4.938, 21.618], [3.036, 2.857, 17.051], [6.016, 7.223, 14.303], [5.482, 7.814, 15.357], [7.692, 5.679, 15.426], [7.114, -0.162, 14.02], [6.007, -0.032, 14.813], [8.586, 7.489, 12.464], [2.172, 6.968, 15.779], [0.723, 5.413, 17.499], [5.593, 7.401, 12.982], [0.806, -0.0, 15.656], [8.044, 1.854, 15.72], [2.152, 0.552, 12.78], [8.425, 6.484, 16.311], [6.458, 5.144, 17.919], [7.383, 2.929, 17.426], [7.378, 5.932, 11.724], [3.729, 2.934, 19.327], [3.266, 3.988, 12.53], [2.35, 2.478, 15.109], [7.696, 2.687, 13.857], [2.81, 7.92, 14.982]]}, "run_times": ["melt and quench of 2 cells with the learned potential PET-MAD, 64 runs (166 atoms): 3,548 to 6,232 s each on 4 vCPUs (AMD EPYC, Intel Xeon).", "r²SCAN relaxation, 127 runs (166 atoms): 503 to 9,206 s each on 16 vCPUs (AMD EPYC, Intel Xeon).", "HSE06 single point, 4 runs (166 atoms): 653 to 1,732 s each on 16 vCPUs (AMD EPYC, Intel Xeon)."]}